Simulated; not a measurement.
{"formula": "BiNiPaO6", "space_group": "P312", "property": "band gap", "method": {"name": "HSE06, without phonons or spin–orbit coupling, but for the values that name the coupling", "program": "dft", "known_error": "In our tests on 44 magnetic insulators of 3d metals, HSE06 missed the measured gap, mostly an edge of absorption, by 0.7 eV on average, and was usually too wide."}, "notes": ["Whether the gap is direct is judged in the zone of the magnetic cell, which is twice as large as the crystal's primitive cell and folds its bands.", "Excitations within a partly filled d shell can absorb light far below this gap.", "That is with the moments along c, and is only an estimate, since a magnet's band edges may be other states in the two methods.", "The remaining notes are on the crystal's structure and ground state.", "Few compounds of Pa have been made, so a missing competing phase is likelier than usual.", "r²SCAN+U can choose the wrong magnetic order, or give one to a crystal that really has none."], "values": {"band_gap_eV": 2.86, "gap_type": "indirect", "least_direct_gap_eV": 2.94, "band_gap_with_spin_orbit_eV": 2.79, "sizes_of_the_largest_moments_within_atomic_spheres_μB": {"Ni": 1.72}}, "structure": {"cell": {"a": 5.272, "c": 4.856}, "sites": [["Bi", "1a", 0, 0, 0], ["Ni", "1c", "1/3", "2/3", 0], ["Pa", "1f", "2/3", "1/3", 0.5], ["O", "6l", 0.0074, 0.3372, 0.7631]], "relaxed_in": "r²SCAN+U (U = 2.4 eV on Ni)", "starting_structure": "a calculated one from the Alexandria database"}, "ground_state": {"method": "r²SCAN+U", "program": "dft", "energy_above_hull_meV_per_atom": 61, "band_gap_eV": 1.86, "band_gap_with_spin_orbit_eV": 1.8, "magnetic_order": "antiferromagnetic"}, "notes_on_the_results": {"notes": ["The gap with spin–orbit coupling is HSE06's, less the 0.07 eV that the coupling takes from the gap in r²SCAN+U on this structure."]}, "run_times": {"this_property": ["HSE06 single point with band energies (18 atoms, 36 k-points, bands at 7 k-points, spin-polarised): 4.8 min on 16 vCPUs (Intel Xeon)."]}}